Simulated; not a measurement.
{"formula": "SrCmAtO6", "space_group": "P-31c", "property": "refractive index and optical absorption", "method": {"name": "r²SCAN by independent particles, moved to HSE06's gap, without excitons, local fields, phonons or spin–orbit coupling", "program": "dft", "known_error": "We have no test on magnets, and in our tests on 54 other crystals with direct gaps over 1.2 eV, it missed the refractive index measured below the gap by 3% on average."}, "notes": ["Spin–orbit coupling, which is left out, may change the gap and this spectrum.", "The onsets share the error of HSE06's gap. We have no test on such magnets, and in our tests on four magnetic dioxides of actinides HSE06 missed the measured gap by 0.3 eV on average.", "The remaining notes are on the crystal's structure and ground state.", "Nearly all the compounds of At and Cm from which the hull is built are copies of like elements' compounds, so a missing competing phase is likelier than usual.", "Spin–orbit coupling, left out unless a result names it, is strong in At. In our r²SCAN tests it raised four astatides' formation energies by 0.2 eV per At atom, lowered KAtF₄'s by as much, and narrowed the astatides' gaps by up to 0.9 eV.", "A partly filled 5f shell has several states in r²SCAN, and a calculation can end in one that is up to 0.1 eV per atom above the lowest, with another gap and another ranking of the magnetic orders.", "The ground state's moments on curium are the spins alone, without the orbital moments that spin–orbit coupling brings. The real moments on curium, and their order, may be quite different, or they may vanish.", "r²SCAN puts the filled 5f levels of curium too high and the empty ones too low, so the real gap may be much wider than r²SCAN's, as it was by 1.5 to 2 eV in our tests of three dioxides.", "The ground state's band edges weren't searched for again with spin–orbit coupling, so its gap with that may be too wide. The ground state's two gaps alone don't show whether spin–orbit coupling has inverted the bands.", "With spin–orbit coupling a gap in r²SCAN is usually too narrow, unless the bands are inverted, so it needn't be nearer the real one than the gap without.", "r²SCAN can choose the wrong magnetic order, or give one to a crystal that really has none."], "caution": "Some of these results are doubtful; see the notes after them.", "values": {"refractive_index_at_long_wavelengths": 2.07, "electronic_permittivity": 4.28, "refractive_index_at_589_nm": 2.35, "refractive_index_at_589_nm_by_polarisation": {"across c": 2.46, "along c": 2.11}, "birefringence_at_long_wavelengths": 0.254, "birefringence_at_589_nm": 0.368, "abbe_number": null, "onset_of_direct_absorption_at_1_per_μm_eV": 2.11, "onset_above_band_gap_eV": 0.23, "onset_of_direct_absorption_at_10_per_μm_eV": 2.68, "direct_absorption_at_589_nm_per_μm": 0.93, "efficiency_of_an_ideal_solar_cell_0.5_μm_thick_by_direct_absorption_percent": 17.8}, "structure": {"cell": {"a": 5.866, "c": 10}, "sites": [["Sr", "2b", 0, 0, 0], ["Cm", "2c", "1/3", "2/3", 0.25], ["At", "2d", "2/3", "1/3", 0.25], ["O", "12i", 0.0424, 0.3883, 0.6387]], "relaxed_in": "r²SCAN", "starting_structure": "a guess, made by putting other elements into another crystal's structure, with its cell estimated from like compounds, by learned potentials and a fit to DFT's volumes"}, "ground_state": {"method": "r²SCAN", "program": "dft", "energy_above_hull_meV_per_atom": 115, "magnetic_order": "antiferromagnetic"}, "notes_on_the_results": {"notes": ["Every transition is moved up by 1.28 eV, which makes the least direct gap 2.01 eV, as in HSE06. The band gap in HSE06 is 1.89 eV, and without phonons nothing is absorbed between the two.", "The transition across r²SCAN's least direct gap is forbidden or nearly so: its Kane energy 2|p|²/m is under 0.01 eV. No transition at that point up to 3.0 eV higher has a mean Kane energy of 1 eV.", "Some polarisation reaches 1 per μm at 2.05 eV, and at 2.23 eV all of them do, a spread of 0.18 eV. By axis, it is first reached at 2.23 eV across c and 2.05 eV along c.", "Up to 9 eV, the mean ε₂, smoothed by 0.1 eV, has peaks of 4.2 at 2.8 eV, 3.8 at 3.2 eV, 1.8 at 4.6 eV and 10 at 8.4 eV.", "Light of 589 nm lies above the direct gap, so the index there is the real part of a complex one, which we haven't tested and which can change fast with the wavelength. The mean index rises by 0.2966 from 656 to 486 nm, for an Abbe number of 4.6, which doesn't count, since the crystal absorbs at or near those wavelengths.", "Sunlight (AM1.5G) offers 17.3 mA/cm² above the band gap of 1.89 eV, of which a film 500 nm thick on a mirror, with no reflection at its front, absorbs 12.2 by direct transitions. With only the radiative loss of a perfect absorber with that gap, a film's efficiency would be 17.8%. That is as uncertain as the absorption near the edge.", "The shift exceeds the gap that it corrects, so the strength of the absorption near the edge is uncertain. Where that absorption is strong, the index is uncertain too, even at long wavelengths. In a magnet one shift for all transitions is crude, and those within an ion's own shell, which colour many such crystals, are missing. With Cm and At, spin–orbit coupling could lower the edge by anything from almost nothing to about 1.2 eV, and no value from this spectrum is corrected for that. If p, d or f levels of Cm and At form a band edge, spin–orbit coupling mixes them, which can brighten a weak or forbidden transition, though not one that parity forbids, and can shrink the spread between polarisations. r²SCAN misplaces the f levels of Cm, so the transitions from or to them are unreliable.", "The order of its spins splits polarisations that the given structure makes alike, so the spread of the onsets is unsure, and the birefringence may owe something to that order."]}, "run_times": {"this_property": ["HSE06 single point with band energies (36 atoms, 12 k-points, bands at 6 k-points, spin-polarised): 12 min on 32 vCPUs (Intel Xeon).", "PBEsol+U single point (36 atoms, 4 k-points, spin-polarised): 37 s on 4 vCPUs (Intel Xeon).", "HSE06 single point (36 atoms, 12 k-points, spin-polarised): 14 min on 16 vCPUs (Intel Xeon).", "r²SCAN single point with independent-particle optics, 2 runs (36 atoms, 96 k-points, spin-polarised): 6.7 min (1 k-point for the optics, 116 empty bands) and 2.3 h (189 empty bands, k·p interpolation between the k-points) on 16 vCPUs (Intel Xeon).", "Together these used 49 vCPU-hours."]}}